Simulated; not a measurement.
{"material": "amorphous SiO₂/largely crystalline HfO₂ with an oxide layer of 75% Ta and 25% Nb", "family": "dipole layers between amorphous silica and largely crystalline hafnia", "design": {"dopant": "Ta", "codopant": "Nb", "share": 25}, "added_cations_1e14_per_cm2": {"Nb": 1.81, "Ta": 5.44}, "method": "Learned potentials made this structure. NEP89 quenched the two films, and PET-MAD relaxed them, and then, with every mass set to 25 u, melted the middle of the stack at 5000 K, held it at 3200 K for 4.5 ps, cooled it to 1400 K in 9 ps and then to 100 K, and relaxed it. r²SCAN at 500 eV (PAW, Γ point, dipole correction) then relaxed it for up to 12 steps, towards 0.12 eV/Å. Atoms tagged 0 stayed where the potentials put them, and those tagged 2 moved as one body. The undoped stacks' and crystalline oxides' values were calculated beforehand in the DFT code, with the same PAW files. A threshold shift is the vacuum step of a blank, which is the same stack with a layer of HfO₂, less this stack's.", "check_against_measurements": "This method missed its check: for six elements, differences between mean shifts were 0.32 V off, where 0.25 was allowed and predicting no change gives 0.44. That supports a large change's direction, and not its size. The other quantities are unchecked. No measured shift was compared for Nb.", "limits": "There is no silicon channel, gate metal or fixed charge, and the layer was put at the interface by hand. The potentials have no explicit long-range electrostatics. PET-MAD's energies favour large dipoles more than r²SCAN's do, so it probably exaggerates differences between layers. The slab's free faces can set its gap. The melt's height is fixed by an assumed volume for each oxide, which the added thickness mostly repeats.", "note": "This is one small glass. Its step scatters from glass to glass by 0.6 to 1.2 V, depending on the layer, so only the mean of many is a prediction. A state's shares are as the DFT code divides it among the atoms, and another division would give other shares.", "zero_of_the_shifts": "The blank only adds HfO₂ to HfO₂, which should shift nothing, yet its vacuum step lies 0.26 ± 0.05 V from that of the stack with no layer, for an unknown cause. So the zero of these shifts is unsure by about that much, and those from the blank were mostly more negative than the measured ones. This layer's mean shift is negative from the blank and positive from the stack with no layer, so the calculation doesn't show which way it moves a threshold.", "threshold_shift_of_all_cells_V": {"mean": -0.196, "standard_error": 0.076, "cells": 127, "mean_from_the_stack_with_no_layer": 0.067}, "r2SCAN": {"vacuum_step_hafnia_less_silica_eV": -1.109, "slab_gap_eV": 2.917, "highest_filled_state_shares": {"O": 0.96, "Si": 0.0, "Hf": 0.04, "Ta": 0.01, "Nb": 0.0}, "lowest_empty_state_shares": {"O": 0.3, "Si": 0.01, "Hf": 0.02, "Ta": 0.04, "Nb": 0.63}, "threshold_shift_V": 0.082, "largest_force_left_eV_per_angstrom": 0.107, "dopants": {"Nb": {"effective_coordination_number": 4.46, "oxygen_bond_angstrom": 1.902, "share_of_its_oxygens_on_Si": 0.2, "share_of_its_oxygens_on_Hf": 0.8}, "Ta": {"effective_coordination_number": 4.9, "oxygen_bond_angstrom": 1.928, "share_of_its_oxygens_on_Si": 0.28, "share_of_its_oxygens_on_Hf": 0.62}}, "Si_O_Si_bridges": 41, "oxygens_on_one_Si": 14, "O_O_bonds": 0}, "structure_from_the_learned_potentials": {"cell_angstrom": [10.5, 10.5, 30.0], "elements": "O Si O Si O O O O O O Si O Si O O O O Si O Si O O O Si O O Si O O O O Si Si Si O O Si O Si O O O O O O O Si Si Si O Si O Si Si O Si O O O O Si O Si Si O O O O O O Si O O Hf O O O O O O O Hf O O Hf O O Hf Hf Hf Hf O O O O O Hf O O O O O Hf O Hf Hf Hf O Hf O Hf Hf O O O Hf O Hf Hf O O O O Hf O O O O O O Hf O O Hf O O Hf O O Hf Hf O O O Ta O O O O O O O Ta Ta O O Ta O O O O Ta O Nb O Nb Ta O O O O O", "tags": "1000110001011011010110111001100111110001110011100010011110000100000001001121121222111222111222112121122121211221121121122122122221122211211222111111111111111111111111111111", "positions_angstrom": [[1.548, 3.204, 10.282], [8.499, 0.38, 6.585], [6.005, 5.307, 8.177], [9.253, 5.872, 7.12], [5.812, 1.964, 12.398], [6.85, 3.654, 10.109], [2.183, 1.842, 8.366], [8.112, 10.235, 8.028], [0.698, 2.908, 6.445], [5.911, 9.238, 9.727], [9.8, 2.844, 7.292], [7.892, 6.508, 10.84], [1.021, 1.832, 9.496], [5.594, 0.103, 7.558], [10.08, 5.034, 15.39], [10.469, 9.824, 12.552], [1.512, 9.627, 8.034], [4.535, 9.124, 10.627], [10.091, 1.973, 8.629], [9.226, 7.046, 9.999], [2.927, 3.721, 12.314], [7.318, 10.379, 5.573], [7.0, 1.035, 9.918], [2.287, 2.741, 13.442], [5.173, 10.251, 13.927], [7.854, 5.862, 6.288], [1.434, 7.113, 6.27], [1.512, 8.264, 11.227], [6.998, 0.594, 15.434], [1.994, 0.681, 6.005], [9.397, 4.352, 7.658], [2.666, 7.208, 11.697], [0.399, 9.444, 11.033], [9.221, 6.23, 14.778], [8.471, 3.828, 11.874], [4.363, 10.498, 11.485], [5.011, 2.874, 6.37], [5.503, 6.865, 6.07], [4.252, 7.87, 6.077], [9.71, 8.601, 10.267], [3.213, 8.989, 9.716], [0.818, 0.424, 10.36], [9.069, 6.907, 8.383], [4.816, 9.271, 5.362], [10.132, 5.852, 10.74], [4.235, 4.005, 9.879], [5.608, 10.269, 15.491], [2.5, 8.381, 8.426], [2.096, 2.129, 6.761], [8.59, 2.023, 6.562], [2.841, 4.17, 10.754], [5.71, 4.23, 5.789], [5.738, 3.947, 9.053], [8.834, 5.413, 11.716], [9.036, 6.018, 13.189], [4.67, 0.828, 12.842], [4.439, 0.651, 16.384], [1.685, 7.072, 7.89], [0.053, 6.23, 6.152], [9.991, 10.393, 6.279], [1.025, 9.971, 6.504], [2.376, 6.659, 16.042], [6.66, 10.376, 8.74], [6.28, 5.552, 6.576], [3.852, 8.416, 7.544], [5.303, 1.534, 5.488], [3.381, 3.003, 6.336], [5.571, 2.79, 7.914], [1.128, 8.597, 5.676], [8.504, 1.194, 12.444], [5.718, 0.02, 5.935], [2.946, 6.941, 5.585], [1.388, 10.464, 20.899], [6.746, 7.275, 16.978], [6.558, 9.22, 22.818], [7.171, 5.757, 18.612], [3.912, 3.639, 16.792], [6.556, 3.973, 22.82], [7.808, 6.437, 15.493], [8.308, 3.647, 24.631], [8.308, 8.898, 24.632], [4.806, 5.087, 23.113], [8.52, 0.92, 17.573], [9.876, 10.328, 15.157], [9.624, 9.771, 17.12], [10.057, 9.221, 22.815], [1.314, 1.205, 24.578], [8.306, 10.336, 23.105], [10.144, 1.323, 20.307], [2.893, 1.312, 20.553], [0.375, 3.461, 16.173], [10.06, 1.246, 22.624], [4.808, 1.205, 24.578], [3.054, 3.974, 22.821], [1.413, 5.326, 20.975], [8.8, 3.577, 17.403], [4.808, 10.335, 23.106], [4.744, 0.296, 20.959], [1.305, 3.645, 24.638], [1.287, 7.79, 20.939], [3.195, 8.103, 19.051], [6.557, 6.497, 22.629], [3.056, 7.751, 24.21], [7.991, 5.117, 20.948], [3.056, 2.498, 24.205], [1.443, 3.936, 19.417], [10.057, 2.5, 24.206], [10.283, 7.548, 14.907], [5.006, 2.352, 17.916], [1.303, 8.898, 24.632], [1.307, 5.086, 23.113], [1.345, 9.008, 19.318], [3.42, 2.734, 19.275], [3.06, 1.251, 22.618], [6.364, 3.115, 19.257], [3.261, 6.681, 20.607], [4.803, 3.645, 24.634], [6.612, 6.746, 20.494], [4.809, 9.313, 19.396], [10.06, 3.97, 22.819], [8.3, 1.208, 24.576], [3.09, 5.415, 19.0], [1.313, 6.458, 24.582], [1.306, 10.337, 23.105], [10.255, 10.249, 19.009], [3.062, 6.501, 22.626], [3.056, 9.225, 22.823], [10.057, 6.497, 22.628], [8.309, 6.457, 24.584], [1.433, 1.444, 16.364], [6.809, 1.375, 20.48], [6.555, 1.248, 22.62], [4.808, 8.895, 24.632], [6.558, 7.749, 24.21], [1.322, 2.532, 20.952], [8.281, 0.169, 20.928], [10.057, 7.753, 24.208], [4.9, 5.498, 20.977], [4.878, 8.048, 20.962], [6.555, 2.5, 24.203], [8.309, 5.087, 23.111], [4.807, 6.454, 24.588], [9.351, 2.364, 14.957], [4.953, 6.237, 16.954], [9.962, 0.846, 13.599], [1.843, 3.517, 14.764], [9.996, 4.964, 19.416], [8.351, 8.431, 17.218], [2.942, 0.083, 18.65], [1.455, 4.503, 17.417], [0.321, 2.413, 18.701], [6.352, 2.921, 16.542], [1.637, 7.815, 14.871], [7.332, 2.258, 11.346], [5.676, 8.823, 16.151], [8.527, 7.564, 20.643], [3.366, 5.347, 17.144], [0.914, 1.899, 13.049], [2.486, 9.515, 14.969], [8.515, 2.584, 20.293], [6.238, 8.089, 18.876], [10.16, 6.681, 20.457], [3.428, 1.575, 13.549], [7.947, 2.058, 16.27], [0.07, 7.514, 18.828], [2.506, 0.081, 16.63], [8.153, 4.212, 19.147], [2.296, 7.054, 13.298], [1.213, 9.18, 17.1], [4.2, 7.831, 11.605], [2.58, 5.807, 10.867], [5.842, 0.607, 18.795]]}, "structure_after_r2SCAN": {"cell_angstrom": [10.5, 10.5, 30.0], "elements": "O Si O Si O O O O O O Si O Si O O O O Si O Si O O O Si O O Si O O O O Si Si Si O O Si O Si O O O O O O O Si Si Si O Si O Si Si O Si O O O O Si O Si Si O O O O O O Si O O Hf O O O O O O O Hf O O Hf O O Hf Hf Hf Hf O O O O O Hf O O O O O Hf O Hf Hf Hf O Hf O Hf Hf O O O Hf O Hf Hf O O O O Hf O O O O O O Hf O O Hf O O Hf O O Hf Hf O O O Ta O O O O O O O Ta Ta O O Ta O O O O Ta O Nb O Nb Ta O O O O O", "tags": "1000110001011011010110111001100111110001110011100010011110000100000001001121121222111222111222112121122121211221121121122122122221122211211222111111111111111111111111111111", "positions_angstrom": [[1.558, 3.125, 10.333], [8.499, 0.38, 6.585], [6.005, 5.307, 8.177], [9.253, 5.872, 7.12], [6.188, 1.83, 12.43], [6.825, 3.631, 10.15], [2.183, 1.842, 8.366], [8.112, 10.235, 8.028], [0.698, 2.908, 6.445], [6.002, 9.176, 9.666], [9.8, 2.844, 7.292], [8.116, 6.495, 11.008], [1.028, 1.799, 9.488], [5.594, 0.103, 7.558], [10.637, 4.901, 15.409], [10.773, 9.6, 12.449], [1.512, 9.627, 8.034], [4.6, 9.109, 10.515], [10.091, 1.973, 8.629], [9.305, 7.023, 9.977], [3.286, 3.439, 12.183], [7.318, 10.379, 5.573], [7.05, 1.024, 9.885], [2.723, 2.518, 13.384], [5.708, 10.035, 13.79], [7.854, 5.862, 6.288], [1.434, 7.113, 6.27], [1.595, 8.08, 10.793], [7.623, 0.32, 15.227], [1.994, 0.681, 6.005], [9.397, 4.352, 7.658], [2.727, 7.117, 11.521], [0.513, 9.341, 10.873], [9.817, 6.062, 14.698], [8.712, 3.8, 11.741], [4.578, 10.407, 11.502], [5.011, 2.874, 6.37], [5.503, 6.865, 6.07], [4.252, 7.87, 6.077], [9.73, 8.591, 10.206], [3.286, 9.23, 9.607], [0.84, 0.371, 10.294], [9.069, 6.907, 8.383], [4.816, 9.271, 5.362], [10.294, 5.801, 10.512], [4.226, 3.986, 9.764], [6.206, 10.056, 15.334], [2.5, 8.381, 8.426], [2.096, 2.129, 6.761], [8.59, 2.023, 6.562], [2.909, 4.034, 10.726], [5.71, 4.23, 5.789], [5.738, 3.947, 9.053], [9.169, 5.354, 11.666], [9.736, 5.823, 13.096], [5.076, 0.666, 12.832], [5.093, 0.517, 16.188], [1.685, 7.072, 7.89], [0.053, 6.23, 6.152], [9.991, 10.393, 6.279], [1.025, 9.971, 6.504], [3.06, 6.41, 15.699], [6.66, 10.376, 8.74], [6.28, 5.552, 6.576], [3.852, 8.416, 7.544], [5.303, 1.534, 5.488], [3.381, 3.003, 6.336], [5.571, 2.79, 7.914], [1.128, 8.597, 5.676], [8.923, 1.179, 12.214], [5.718, 0.02, 5.935], [2.946, 6.941, 5.585], [2.13, 10.196, 20.647], [7.364, 7.053, 16.796], [7.316, 8.972, 22.562], [7.847, 5.528, 18.389], [4.578, 3.409, 16.524], [7.314, 3.725, 22.563], [8.335, 6.24, 15.273], [9.067, 3.399, 24.374], [9.066, 8.65, 24.375], [5.564, 4.839, 22.857], [9.185, 0.664, 17.402], [10.38, 10.23, 14.987], [10.273, 9.505, 16.894], [10.815, 8.973, 22.558], [2.073, 0.956, 24.322], [9.065, 10.088, 22.848], [10.863, 1.088, 20.025], [3.62, 1.041, 20.306], [0.891, 3.272, 16.164], [10.818, 0.998, 22.367], [5.567, 0.956, 24.321], [3.812, 3.726, 22.564], [2.157, 5.079, 20.73], [9.423, 3.307, 17.22], [5.567, 10.087, 22.849], [5.494, 0.042, 20.7], [2.063, 3.397, 24.382], [2.019, 7.533, 20.67], [3.915, 7.845, 18.773], [7.316, 6.249, 22.372], [3.815, 7.503, 23.953], [8.722, 4.884, 20.716], [3.815, 2.25, 23.949], [2.193, 3.704, 19.201], [10.816, 2.252, 23.95], [10.775, 7.431, 14.942], [5.683, 2.157, 17.692], [2.061, 8.65, 24.376], [2.065, 4.837, 22.856], [2.07, 8.743, 19.059], [4.109, 2.49, 19.04], [3.818, 1.003, 22.361], [7.066, 2.88, 19.051], [4.01, 6.432, 20.343], [5.561, 3.397, 24.377], [7.339, 6.535, 20.267], [5.517, 9.078, 19.114], [10.818, 3.722, 22.562], [9.058, 0.96, 24.319], [3.831, 5.156, 18.746], [2.072, 6.209, 24.325], [2.064, 10.089, 22.848], [11.039, 10.042, 18.714], [3.82, 6.253, 22.369], [3.814, 8.977, 22.567], [10.815, 6.248, 22.372], [9.067, 6.208, 24.327], [2.023, 1.221, 16.206], [7.537, 1.113, 20.219], [7.314, 0.999, 22.363], [5.567, 8.646, 24.375], [7.316, 7.5, 23.954], [2.041, 2.255, 20.675], [9.03, -0.072, 20.648], [10.816, 7.505, 23.951], [5.651, 5.258, 20.717], [5.579, 7.818, 20.703], [7.313, 2.251, 23.947], [9.067, 4.838, 22.854], [5.566, 6.206, 24.331], [9.895, 2.244, 14.746], [5.593, 6.017, 16.744], [10.361, 0.718, 13.397], [2.258, 3.337, 14.653], [10.702, 4.734, 19.186], [8.954, 8.222, 17.014], [3.613, -0.17, 18.394], [2.132, 4.328, 17.226], [0.994, 2.251, 18.418], [7.028, 2.697, 16.317], [2.138, 7.738, 14.881], [7.581, 2.23, 11.258], [6.222, 8.651, 16.084], [9.261, 7.338, 20.433], [4.01, 5.111, 16.864], [1.418, 1.61, 12.922], [3.146, 9.388, 14.746], [9.236, 2.339, 20.054], [6.991, 7.892, 18.691], [10.877, 6.438, 20.203], [3.908, 1.426, 13.647], [8.577, 1.768, 16.068], [0.749, 7.297, 18.567], [3.176, -0.083, 16.37], [8.828, 3.973, 18.952], [2.423, 7.18, 13.113], [1.889, 8.881, 16.776], [4.248, 7.711, 11.304], [2.596, 5.628, 10.92], [6.523, 0.397, 18.523]]}, "run_times": ["melt and quench of 2 cells with the learned potential PET-MAD, 64 runs (172 atoms): 3,466 to 6,627 s each on 4 vCPUs (AMD EPYC, Intel Xeon).", "r²SCAN relaxation, 128 runs (172 atoms): 137 to 808 s each on 16 vCPUs (AMD EPYC, Intel Xeon).", "HSE06 single point, 4 runs (172 atoms): 474 to 618 s each on 16 vCPUs (AMD EPYC)."]}